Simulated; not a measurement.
{"step": "MoF* + H* → Mo* + HF*", "face": "hexagonal MoSi₂(10-11)", "about": "Part of a network of reactions for the thermal atomic layer deposition of MoSi2 on itself. The slab was cut from the crystal at rev-vdW-DF2's lattice (a = 4.612, c = 6.600 Å), and is 6.8 Å thick, with its lowest 45% of atoms held and Si outermost. In rev-vdW-DF2 it had the lowest surface energy, by only 0.7%, of 24 endings of 6 low-index faces that aren't polar, each in its smallest cell, at chemical potentials midway between those of the film's equilibria with its two neighbouring solids. In rev-vdW-DF2's tests of this slab with Cl, CO and an adatom, a finer k-mesh than the energies' moved an energy of adsorption by up to 0.02 eV (1.5%), a wider cell (where the site was the same) by 0.02 eV (1.3%), and more held layers by 0.03 eV (2.0%), where the percentages are of those energies' mean size. The solid MoSi2 of a cycle's reactions is the usual form, against which this one's static energy is +0.028 eV an atom in rev-vdW-DF2. The film is taken to be this form of the crystal, though it may grow in another, or be amorphous.", "method": "Plane-wave PAW DFT in our DFT code. rev-vdW-DF2 made the structures and vibrations, from starts that learned potentials proposed, and r²SCAN+rVV10, optB88-vdW and RPBE are single points on those structures. optB88-vdW is close kin to rev-vdW-DF2, so their agreement shows little, and RPBE has no dispersion, so it binds large fragments too weakly. A star marks what is adsorbed. Each fragment is alone in its cell on a clean face, where a film that grows is crowded and rough. Energies are electronic, with no zero-point energy unless they say so. The slab is Mo18Si42, with its lowest 27 atoms held, in a cell of 1.07 nm² by 22.5 Å, with a dipole correction. Its k-mesh is 2×2 shifted for structures and 3×3 for energies, which are extrapolated from a Gaussian smearing of 0.2 eV. Each energy had a search for lower electronic states. rev-vdW-DF2's also tested for a magnet, and the other methods have spin only where it found one. Wavenumbers are with the slab held still, so by the reduced mass the stretch of a bond to one of its atoms is too low, by up to about half where that atom is much the lighter. Reactants and products are each at their lowest found, and apart, from runs that aren't among those timed here. Atoms count as bonded within 1.22 times the sum of their covalent radii plus 0.1 Å, and hollows of different stacking aren't told apart.", "search": "The learned potential PET-MAD began 18 scans and 40 guesses with the bonds half made, and refined the lowest, which it also tried at 24 other places. Another learned potential climbed from 32 copies of the lowest tops. DFT tried 2 of the lowest paths, and a lower one may exist. Moves between sites and conformers are taken to be faster than the step. One calculator jumped between all these structures, which is the likely cause of any warning on its trajectory's energy.", "known_errors": ["Against 15 barriers of small molecules on Ru, Rh, Ir and NiAl, derived from measurements (three are those of functionals that match molecular beams, one of them RPBE), the mean absolute error was 0.41 eV (46% of the mean size) in rev-vdW-DF2, 0.50 (55%) in r²SCAN+rVV10, 0.35 (39%) in optB88-vdW and 0.16 (18%) in RPBE. On average rev-vdW-DF2 put the 7 from the gas 0.56 eV (77%) too low, the 5 splittings on the surface 0.29 eV (31%) too low and the 3 recombinations 0.28 eV (22%) too high. In rev-vdW-DF2, 29 differences between them of over 0.2 eV (0.87 on average) were 58% off, and 86% had the right sign. So rev-vdW-DF2 missed our pass mark (0.2 eV and 25%, with differences under 50% off and 85% right in sign). RPBE met it. Trends between faces are barely tested. No measured case had a halogen, a precursor or a large ligand, or was on Mo or a silicide.", "In all 26 whole reactions that were checked against tabulated enthalpies (of metal halides, carbonyls and RuO₄), all four methods put the way from the gaseous precursor to the film too far uphill, by a mean 1.6 to 1.9 eV a molecule (47% to 57% of the mean size). Their spread doesn't show this error, and how it's shared among the steps is unknown.", "A random 162 steps were searched again on PET-MAD alone, about three times as hard and from another seed. In rev-vdW-DF2 its top was over 0.1 eV lower (about 14% of a typical barrier) in 24, and that much higher in 11. Only 10 of the lower ones were converged saddles that lead to the products, and those were at most 0.5 eV lower.", "As a test of the program alone, VASP made r²SCAN+rVV10 single points on the same structures for 1099 steps of smaller fragments without spin. Its barriers differed from our DFT code's by a mean 0.004 eV (0.6% of their mean size), and by at most 0.03."], "outcome": "The top is a saddle that was converged on DFT's forces, with a negative curvature along its mode. DFT relaxations from its two sides gave the structures before and after it. Those could stop at 0.05 eV/Å, so either may be a shelf and no true minimum. It's the highest point of a path of several stages, not all of which DFT followed.", "top_above_the_reactants_eV": {"rev-vdW-DF2": 2.11, "r²SCAN+rVV10": 2.51, "optB88-vdW": 2.11, "RPBE": 1.98, "range": "0.53 eV, 24% of their mean size (0.40 eV without RPBE)"}, "reaction_energy_eV": {"rev-vdW-DF2": 2.06, "r²SCAN+rVV10": 2.49, "optB88-vdW": 2.05, "RPBE": 1.98, "range": "0.51 eV, 24% of their mean size (0.44 eV without RPBE)", "signs": "agree"}, "rates": {"about": "By transition-state theory, at kT/h over the highest in free energy of the top and the two sides, with no tunnelling, diffusion or count of equivalent paths. Where two fragments meet, a constant is per site, and is to be multiplied by both coverages. The adsorbate's atoms vibrate harmonically on a rigid slab, with imaginary modes and those under 50 cm⁻¹ raised to that, which understates the entropy of what is loosely bound.", "°C": [200, 300, 400], "forward": {"rev-vdW-DF2_zero_point_change_to_the_top_eV": 0.03, "rev-vdW-DF2_prefactor_over_the_top_at_300_°C_per_s": "1.3e+14", "log10_rate_constant_per_s": {"rev-vdW-DF2": [-8.7, -4.6, -1.8], "r²SCAN+rVV10": [-13.0, -8.1, -4.7], "optB88-vdW": [-8.8, -4.7, -1.8], "RPBE": [-7.4, -3.5, -0.8], "range": [5.6, 4.6, 3.9], "range_without_RPBE": [4.3, 3.5, 2.9]}}, "backward": {"rev-vdW-DF2_zero_point_change_to_the_top_eV": -0.01, "rev-vdW-DF2_prefactor_over_the_top_at_300_°C_per_s": "2.5e+12", "log10_rate_constant_per_s": {"rev-vdW-DF2": [12.0, 12.1, 12.1], "r²SCAN+rVV10": [12.3, 12.3, 12.4], "optB88-vdW": [11.8, 11.9, 12.0], "RPBE": [12.4, 12.4, 12.4], "range": [0.6, 0.5, 0.4], "range_without_RPBE": [0.5, 0.4, 0.4]}}}, "in_rev-vdW-DF2": {"apart": {"MoF*": "Mo to 2 Mo and 3 Si", "H*": "H to 1 Mo and 1 Si", "Mo*": "Mo to 2 Mo and 4 Si", "HF*": "no bond to the slab"}, "along_the_path": {"before": {"eV_against_the_top_on_the_structures_mesh": -0.26, "parting_Mo1–F2_Å": 2.43, "forming_F2–H3_Å": 0.97, "bonded": "Mo to 2 Mo and 4 Si"}, "top": {"eV_against_the_top_on_the_structures_mesh": 0.0, "parting_Mo1–F2_Å": 3.55, "forming_F2–H3_Å": 0.94, "bonded": "Mo to 2 Mo and 4 Si"}, "after": {"eV_against_the_top_on_the_structures_mesh": -0.07, "parting_Mo1–F2_Å": 4.47, "forming_F2–H3_Å": 0.95, "bonded": "Mo to 2 Mo and 4 Si"}}, "at_the_top": {"bonds_to_the_slab_Å": {"Mo1–Mo(s)": [2.39, 2.63], "Mo1–Si(s)": [2.5, 2.68, 2.86, 2.88]}, "own_bonds_Å": {"F2–H3": 0.94}, "bader_charge_e": 0.26, "bader_charges_e": {"Mo1": 0.31, "F2": -0.72, "H3": 0.67}, "work_function_eV": {"clean": 5.07, "with_it": 5.15}, "d_band_centre_of_the_bonded_atoms_when_clean_eV": -0.19, "largest_move_of_a_slab_atom_Å": 0.4, "wavenumbers_cm-1": "41i 44 82 106 142 214 224 262 3727", "structure_Å": "Mo1 0.00 0.00 0.42; F2 -2.29 -1.28 2.81; H3 -2.88 -1.42 2.09; Mo(s) 0.67 -0.85 -1.71; Mo(s) -0.72 1.95 -1.19; Si(s) -1.46 -2.10 -0.39; Si(s) 1.78 1.58 -0.33; Si(s) 2.63 -1.09 0.15; Si(s) -2.79 0.57 0.03"}}, "run_times": ["a search for a fragment's poses with the learned potential PET-MAD (62 atoms): 192 s on 16 vCPUs (Intel Xeon).", "a search for a step's saddles with the learned potential PET-MAD (63 atoms): 2,283 s on 16 vCPUs (Intel Xeon).", "rev-vdW-DF2 search for a saddle and its ends in our DFT code, with the learned potential PET-MAD choosing the steps (63 atoms): 241 s on 16 vCPUs (AMD EPYC).", "rev-vdW-DF2 relaxation of a slab in our DFT code (60 atoms): 35 s on 16 vCPUs (Intel Xeon).", "rev-vdW-DF2 single point on a slab in our DFT code, with a search for lower electronic states, 3 runs (60 to 63 atoms): 17 to 202 s each on 16 vCPUs (AMD EPYC).", "r²SCAN+rVV10 single point on a slab in our DFT code, with a search for lower electronic states, 2 runs (60 to 63 atoms): 61 to 110 s each on 16 vCPUs (AMD EPYC).", "optB88-vdW single point on a slab in our DFT code, with a search for lower electronic states, 2 runs (60 to 63 atoms): 25 to 101 s each on 16 vCPUs (AMD EPYC, Intel Xeon).", "RPBE single point on a slab in our DFT code, with a search for lower electronic states, 2 runs (60 to 63 atoms): 18 to 34 s each on 16 vCPUs (AMD EPYC, Intel Xeon).", "searches for saddles and their ends with a learned potential, and not DFT (63 atoms): 47 s on one shared H100.", "rev-vdW-DF2 force constants of an adsorbate by finite differences in our DFT code (63 atoms): 126 s on 16 vCPUs (AMD EPYC)."]}